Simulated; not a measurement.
{"formula": "Tl2PbPaBr8", "space_group": "P2/m", "property": "refractive index and optical absorption", "method": {"name": "r²SCAN+rVV10 by independent particles, moved to HSE06's gap, without excitons, local fields, phonons or spin–orbit coupling", "program": "dft", "known_error": "We have no test on magnets, and in our tests on 54 other crystals with direct gaps over 1.2 eV, it missed the refractive index measured below the gap by 3% on average."}, "notes": ["Spin–orbit coupling, which is left out, splits a partly filled f shell, and may change the gap and this spectrum markedly.", "The onsets share the error of HSE06's gap. We have no test on such magnets, and in our tests on four magnetic dioxides of actinides HSE06 missed the measured gap by 0.3 eV on average.", "Coordinates of k are in the reciprocal axes of the conventional cell.", "The remaining notes are on the crystal's structure and ground state.", "Few compounds of Pa have been made, so a missing competing phase is likelier than usual.", "A partly filled 5f shell has several states in r²SCAN, and a calculation can end in one that is up to 0.1 eV per atom above the lowest, with another gap and another ranking of the magnetic orders.", "r²SCAN puts the filled 5f levels of protactinium too high and the empty ones too low, so the real gap may be much wider than r²SCAN's, as it was by 1.5 to 2 eV in our tests of three dioxides.", "With spin–orbit coupling a gap in r²SCAN+rVV10 is usually too narrow, so it needn't be nearer the real one than the gap without.", "r²SCAN+rVV10 can choose the wrong magnetic order, or give one to a crystal that really has none."], "caution": "The crystal's structure or ground state is in some doubt; see the notes after the results.", "values": {"refractive_index_at_long_wavelengths": 1.9, "electronic_permittivity": 3.59, "refractive_index_at_589_nm": 1.94, "refractive_index_at_589_nm_by_polarisation": {"at 36° from a": 1.86, "along b": 1.94, "at 36° from c": 2.02}, "birefringence_at_long_wavelengths": 0.143, "birefringence_at_589_nm": 0.162, "abbe_number": 28, "onset_of_direct_absorption_at_1_per_μm_eV": 4.48, "onset_above_band_gap_eV": 1.27, "onset_of_direct_absorption_at_10_per_μm_eV": 5.57, "direct_absorption_at_589_nm_per_μm": 0, "efficiency_of_an_ideal_solar_cell_0.5_μm_thick_by_direct_absorption_percent": 0.1}, "structure": {"cell": {"a": 6.636, "b": 8.864, "c": 7.791, "beta": 89.76}, "sites": [["Tl", "2i", 0, 0.2454, 0], ["Pb", "1g", 0.5, 0, 0.5], ["Pa", "1h", 0.5, 0.5, 0.5], ["Br", "2m", 0.2614, 0, 0.1811], ["Br", "2n", 0.2992, 0.5, 0.1906], ["Br", "4o", 0.2456, 0.2683, 0.6256]], "relaxed_in": "r²SCAN+rVV10", "starting_structure": "a calculated one from the Alexandria database"}, "ground_state": {"method": "r²SCAN+rVV10", "program": "dft", "energy_above_hull_meV_per_atom": 79, "magnetic_order": "ferromagnetic", "kind_of_order_is_decided_in_this_method": false}, "notes_on_the_results": {"notes": ["Every transition is moved up by 2.01 eV, which makes the least direct gap 3.22 eV, as in HSE06. That is also its band gap, to within 0.02 eV.", "The transition across r²SCAN+rVV10's least direct gap, at the zone-boundary point k = (0.5, 0, 0.5), is forbidden or nearly so: its Kane energy 2|p|²/m is under 0.01 eV. The first transition at that point whose mean Kane energy is 1 eV or more lies 2.86 eV higher.", "Direct absorption that is under 1 per μm, but can still matter in a thick piece, begins at the least direct gap of 3.22 eV.", "Some polarisation reaches 1 per μm at 4.26 eV, and at 4.59 eV all of them do, a spread of 0.33 eV. The first polarisation lies at 28° from c and the last at 44° from a, 74° apart. In between, the strongest absorption falls back to 1.2 per μm, at 4.47 eV.", "Up to 10 eV, the mean ε₂, smoothed by 0.1 eV, has peaks of 4.8 at 6.5 eV and 7.3 at 7.7 eV.", "The shift exceeds the gap that it corrects, so the strength of the absorption near the edge is uncertain. Where that absorption is strong, the index is uncertain too, even at long wavelengths. In a magnet one shift for all transitions is crude, and those within an ion's own shell, which colour many such crystals, are missing. With Tl, Pb and Pa, spin–orbit coupling could lower the edge by anything from almost nothing to about 1.2 eV, and no value from this spectrum is corrected for that. If p, d or f levels of Tl, Pb and Pa form a band edge, spin–orbit coupling mixes them, which can brighten a weak or forbidden transition, though not one that parity forbids, and can shrink the spread between polarisations. r²SCAN+rVV10 misplaces the f levels of Pa, so the transitions from or to them are unreliable.", "The remaining notes are on the crystal's structure and ground state.", "The ground state's moments on protactinium are the spins alone, without the orbital moments that spin–orbit coupling brings. The real moments on protactinium, and their order, may be quite different, or they may vanish.", "The magnetic order is undecided, since the lowest states are too close to rank with confidence."]}, "run_times": {"this_property": ["HSE06 single point with band energies, 2 runs (12 atoms, 16 k-points, bands at 6 k-points, spin-polarised): 7.4 to 7.9 min each on 16 vCPUs (Intel Xeon).", "PBEsol+U single point, 2 runs (12 atoms, 8 k-points, spin-polarised): 20 to 31 s each on 4 vCPUs (Intel Xeon).", "PBEsol+U search for the lowest filling of the orbitals (12 atoms, 8 k-points, spin-polarised, light settings): 59 s on 4 vCPUs (Intel Xeon).", "r²SCAN+rVV10 single point with independent-particle optics, 2 runs (12 atoms, 90 k-points, spin-polarised): 81 s (1 k-point for the optics, 34 empty bands) and 13 min (89 empty bands, k·p interpolation between the k-points) on 16 vCPUs (Intel Xeon).", "Together these used 8.0 vCPU-hours."]}}